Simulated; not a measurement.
{"property": "XPS core-level shifts at a defect", "host": "4H-SiC", "formula": "SiC", "space_group": "P6_3mc", "defect": "N on a site of C next to an interstitial H", "symbol": "N_C–H_i(0)", "charge": 0, "series": ["Core-level shifts of N in 4H-SiC", "Core-level shifts of the host's atoms around a guest on a site of C next to an interstitial H in 4H-SiC"], "method": "Every value is calculated by DFT, and not measured, in the plane-wave PAW program VASP 6.6.1. The cell has 160 sites, on a lattice from r²SCAN in our DFT code, with one mean-value k-point, a cutoff of 410 eV and the PAW files C, H, N and Si_GW. The start is the lowest state of this charge in an earlier search of many sites, shapes and spins, in r²SCAN and HSE06. Its relaxation is in the meta-GGA r²SCAN, as a closed shell. That state's bonds, charges and core levels are used to choose at most three atoms, within 5.5 Å of the defect. On that structure, r²SCAN, the screened hybrid HSE06 and the GGA PBEsol give each one's binding energy as the difference of two total energies (ΔSCF), without and with a whole core hole. Its electron leaves the cell, the valence electrons relax, and the atoms and the other core electrons are held. The hole has no spin, and there is no spin–orbit coupling. Such an energy holds a constant of the PAW file, so only its shift is given, from a reference in the same supercell. Our own code aligns each cell with the perfect one by its far atoms' core levels, and takes out the potential of a charged defect's images, as Kumagai and Oba's point charges (Phys. Rev. B 89, 195205) in the crystal's calculated static permittivity. Bader charges are from critic2, with the smooth valence density summed in the whole density's basins, so they can differ from all-electron ones. The warm-ups start from neutral atoms' density, which in a charged cell draws a harmless warning from VASP's mixer (BRMIX).", "definitions": "A positive shift is to a higher binding energy. It's that between two peaks of one sample, with one Fermi level, in the limit of few defects. A defect that moves the Fermi level also moves all the peaks together, which isn't counted. A charged defect's own potential is counted, with no screening by free carriers or by a nearby defect of the other sign. The initial-state part is from the Kohn–Sham core level in the ground state, and the screening part is the rest, which is negative where the electrons screen the hole better than at the reference. The final state is the one that an SCF with a closed shell reached, and there are no satellites, widths or intensities. Few atoms lie beside a dilute defect, so a shift doesn't show that its peak could be seen. A small v is a vacancy.", "lab_check": "This method missed its lab check, whose mark was a mean miss of 25%. On 36 shifts of a host's atom with one or two known bonds changed, r²SCAN's mean miss was 0.63 eV, or 56% of the measured shifts' mean size (59% in HSE06 and 52% in PBEsol). Of the 34 that were measured at 0.3 eV or more, it gave 33 the right sign and 1 almost no shift, but it gave the smaller shift of Si–H in silicon the wrong sign. All are lines of O, C, Si, Ge or As, so no metal's line was checked, and none was measured at a lone defect in a bulk crystal. They are of the same bond at a surface, at an interface or in a film, where its strain, screening and charge differ. Our shift was too large in 13 of the 14 where our defect was charged (mostly O–H), and too small in 15 of the 22 where it was neutral. On 6 shifts between two forms of a guest, mostly in heavily doped or implanted samples, r²SCAN's mean miss was 2.55 eV (89%), with every sign right. Most of that miss is from two shifts in SiO₂ between forms of opposite charge, which it made about 2.5 times too large.", "known_error": "In our tests in r²SCAN, a cell about twice as large moved 35 shifts at 16 charged defects by a mean 0.02 eV (1.5% of their mean size) and at most 0.08, and 12 shifts at 6 neutral ones by a mean 0.04 eV (6%) and at most 0.15, at a deep defect in silicon. A cutoff of 600 eV with harder PAW files for the light elements moved 20 shifts by a mean 0.01 eV (0.7%). Like atoms' core levels in the perfect cells differ by up to 0.04 eV, and mostly by under 0.01, so a shift of under 0.1 eV means little. Searching 61 defects again, with three times the random moves, found a lower state at 7 of their 183 stable charges (4%).", "notes": ["H has no core level.", "In our tests on a few gas molecules, the frozen core of this PAW file for Si made Si 2p shifts about 10% larger than all-electron ΔSCF's in PySCF with bonds to F or Cl, and about 20% with bonds to O."], "lines": [{"line": "N 1s", "atom": "N2", "which": "the defect's own N", "neighbours_in_r²SCAN": "4 Si at 1.84 to 1.93 Å", "Bader_charge_in_r²SCAN_e": -2.3, "against": "the line of N_C(+1) in the same crystal", "shift_eV": {"r²SCAN": -0.82, "HSE06": -0.83, "PBEsol": -0.77}, "agreement_between_methods": "The three methods agree on the sign. They span 0.06 eV, or 7% of their mean size.", "parts_in_r²SCAN_eV": {"initial_state": -0.84, "screening": 0.02}, "alignment_and_images_included_in_r²SCAN_eV": -0.32, "reference_sites_in_r²SCAN": [{"neighbours": "4 Si at 1.91 to 1.92 Å", "Bader_charge_e": -2.29}]}, {"line": "Si 2p", "atom": "Si3", "which": "the Si whose bonds the defect changes most, or one of several such, which is on or near a site of its own, 1.7 Å from the nearest part of the defect", "neighbours_in_r²SCAN": "1 H at 1.66 Å, 3 C at 1.89 to 1.96 Å and 1 N at 1.93 Å", "Bader_charge_in_r²SCAN_e": 2.76, "against": "the line of Si on the same kind of site in the perfect crystal", "shift_eV": {"r²SCAN": 0.44, "HSE06": 0.46, "PBEsol": 0.39}, "shift_from_the_mean_line_of_all_its_sites_eV": {"r²SCAN": 0.46, "HSE06": 0.48, "PBEsol": 0.41}, "agreement_between_methods": "The three methods agree on the sign. They span 0.07 eV, or 16% of their mean size.", "parts_in_r²SCAN_eV": {"initial_state": 0.49, "screening": -0.05}, "alignment_and_images_included_in_r²SCAN_eV": 0.01, "reference_sites_in_r²SCAN": [{"share": 0.5, "neighbours": "4 C at 1.88 to 1.89 Å", "Bader_charge_e": 2.74, "shift_from_the_mean_eV": -0.02}, {"is_this_atom's": true, "share": 0.5, "neighbours": "4 C at 1.89 to 1.90 Å", "Bader_charge_e": 2.73, "shift_from_the_mean_eV": 0.02}]}, {"line": "C 1s", "atom": "C18", "which": "of the C at and around the defect, the one with the largest initial-state shift, which is on or near a site of its own, 3.1 Å from the nearest part of the defect", "neighbours_in_r²SCAN": "4 Si at 1.89 to 1.90 Å", "Bader_charge_in_r²SCAN_e": -2.73, "against": "the line of C on the same kind of site in the perfect crystal", "shift_eV": {"r²SCAN": 0.17, "HSE06": 0.18, "PBEsol": 0.16}, "shift_from_the_mean_line_of_all_its_sites_eV": {"r²SCAN": 0.15, "HSE06": 0.15, "PBEsol": 0.14}, "agreement_between_methods": "The three methods agree on the sign. They span 0.02 eV, or 12% of their mean size.", "parts_in_r²SCAN_eV": {"initial_state": 0.18, "screening": -0.01}, "alignment_and_images_included_in_r²SCAN_eV": 0.01, "reference_sites_in_r²SCAN": [{"is_this_atom's": true, "share": 0.5, "neighbours": "4 Si at 1.88 to 1.90 Å", "Bader_charge_e": -2.73, "shift_from_the_mean_eV": -0.03}, {"share": 0.5, "neighbours": "4 Si at 1.89 Å", "Bader_charge_e": -2.73, "shift_from_the_mean_eV": 0.03}]}], "structure_in_r²SCAN": {"shape": "One H lies between the sites, with 3 Si at 1.66 to 1.97 Å. One N lies on a 4-fold site of C, with 4 Si at 1.84 to 1.93 Å and 1 H at 2.15 Å. Those two atoms are 2.15 Å apart. The site of C that holds N is of kind 2 of 2, which has 4 Si at 1.89 Å in the perfect crystal.", "largest_force_eV_per_Å": 0.03, "triplet_above_the_closed_shell_at_this_structure_and_k_point_eV": 3.02, "nearest_and_most_shifted_atoms": {"columns": "atom, x, y and z (Å from the defect's middle), Bader charge (e), and initial-state shift (eV; C 1s, N 1s and Si 2p) from its own site in the perfect crystal, or for one of the defect's own atoms from its reference", "rows": ["H1 -0.753 0.436 0.633 -0.74 –", "N2 0.753 -0.436 -0.633 -2.30 -0.84", "Si3 0.545 1.333 0.123 +2.76 +0.49", "Si4 -0.883 -1.141 0.122 +2.76 +0.48", "Si5 2.233 -1.290 0.062 +2.78 +0.55", "Si6 0.685 -0.398 -2.479 +2.79 +0.54", "Si7 -2.391 1.381 0.074 +2.73 -0.07", "C8 0.688 1.398 2.006 -2.70 -0.02", "C9 -0.866 -1.295 2.005 -2.70 -0.03", "C10 -0.891 2.324 -0.590 -2.72 -0.18", "C11 -2.457 -0.391 -0.591 -2.72 -0.18", "C12 -2.417 1.394 1.975 -2.71 -0.01", "Si13 0.663 -0.382 2.622 +2.73 +0.01", "Si14 -2.412 -0.386 2.600 +2.73 +0.00", "Si15 -0.874 2.283 2.601 +2.73 +0.00", "C16 2.207 0.500 -3.063 -2.74 +0.10", "C17 -0.864 0.497 -3.043 -2.73 +0.17", "C18 2.190 -1.266 1.949 -2.73 +0.18"]}, "references": {"N_C(+1)": "One N lies on a 4-fold site of C, with 4 Si at 1.91 to 1.92 Å. The site of C that holds N is of kind 1 of 2, which has 4 Si at 1.88 to 1.90 Å in the perfect crystal."}, "primitive_cell_Å": ["3.0779 0.0000 0.0000", "-1.5390 2.6655 0.0000", "0.0000 0.0000 10.0772"], "supercell_matrix": [[0, 4, 0], [2, -1, -1], [-5, -2, 0]], "nearest_image_Å": 12.3}, "run_times": ["r²SCAN relaxation in VASP, with core levels and a triplet's single point, 2 runs (160 to 161 atoms): 338 to 553 s each on 16 vCPUs (AMD EPYC).", "r²SCAN relaxation of the perfect cell in VASP, with core levels and Bader charges (160 atoms): 369 s on 16 vCPUs (AMD EPYC).", "r²SCAN single point in VASP, and its Bader charges in critic2, 3 runs (160 to 161 atoms): 228 to 288 s each on 16 vCPUs (AMD EPYC).", "r²SCAN single points without a core hole and with each, in VASP, from a semilocal warm-up, 4 runs (160 to 161 atoms): 234 to 986 s each on 16 vCPUs (AMD EPYC, Intel Xeon).", "HSE06 single point without a core hole, in VASP, from a semilocal warm-up, 3 runs (160 to 161 atoms): 458 to 729 s each on 16 vCPUs (AMD EPYC).", "HSE06 single point with a core hole, in VASP, from a semilocal warm-up, 8 runs (160 to 161 atoms): 397 to 755 s each on 16 vCPUs (AMD EPYC).", "PBEsol single points without a core hole and with each, in VASP, from a semilocal warm-up, 4 runs (160 to 161 atoms): 180 to 295 s each on 16 vCPUs (AMD EPYC).", "PBEsol single point without a core hole, in VASP, from a semilocal warm-up (160 atoms): 72 s on 16 vCPUs (AMD EPYC)."]}